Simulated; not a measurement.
{"formula": "Rb2NaPuCl6", "space_group": "P2_1/c", "property": "Bader charges", "method": {"name": "r²SCAN+U (U = 1 eV on Pu), with Bader's analysis of the density", "program": "our DFT code", "known_error": "In our tests on over 100 crystals, our DFT code's and VASP's mean charges of an element differed by 0.01 e in the median, and by about 0.3 e at most, in perchlorates, where our DFT code's match a calculation with all the electrons."}, "notes": ["A Bader charge is not an oxidation state: in a salt it's usually smaller, and in an alloy it also counts how the atoms share the space.", "Our own script averages the atoms' charges, and gives any maximum of the density on a bond between two like atoms of a non-metal or metalloid to those atoms.", "The values leave out spin–orbit coupling.", "The remaining notes are on the crystal's structure and ground state.", "With spin–orbit coupling a gap in r²SCAN+U is usually too narrow, so it needn't be nearer the real one than the gap without.", "r²SCAN+U can choose the wrong magnetic order, or give one to a crystal that really has none."], "caution": "The crystal's structure or ground state is in some doubt; see the notes after the results.", "structure": {"cell": {"a": 7.45, "b": 7.747, "c": 12.971, "beta": 124.54}, "sites": [["Rb", "4e", 0.2319, 0.0602, 0.7492], ["Na", "2a", 0, 0, 0], ["Pu", "2d", 0.5, 0, 0.5], ["Cl", "4e", 0.1648, 0.1997, 0.4593], ["Cl", "4e", 0.2606, 0.7071, 0.4594], ["Cl", "4e", 0.3312, 0.0174, 0.252]], "relaxed_in": "r²SCAN+U (U = 1 eV on Pu)", "starting_structure": "a calculated one from the Alexandria database"}, "values": {"mean_charges_e": {"Rb": 0.88, "Na": 0.89, "Pu": 2.05, "Cl": -0.78}, "mean_basin_volumes_Å3": {"Rb": 29.2, "Na": 9.2, "Pu": 20.2, "Cl": 36.3}}, "ground_state": {"method": "r²SCAN+U", "program": "our DFT code", "energy_above_hull_meV_per_atom": 15, "magnetic_order": "ferromagnetic", "kind_of_order_is_decided_in_this_method": false}, "notes_on_the_results": {"notes": ["The remaining notes are on the crystal's structure and ground state.", "The ground state's moments on plutonium are the spins alone, without the orbital moments that spin–orbit coupling brings. The real moments on plutonium, and their order, may be quite different, or they may vanish.", "The magnetic order is undecided, since the lowest states are too close to rank with confidence. The spins lie 7.4 Å or more apart and hardly couple, so they would be paramagnetic at all but the lowest temperatures."]}, "run_times": {"this_property": ["Our DFT code, r²SCAN+U single point with Bader charges (20 atoms, 72 k-points, spin-polarised): 74 s on 16 vCPUs (Intel Xeon)."]}}